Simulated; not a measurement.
{"material": "amorphous SiO₂/largely crystalline HfO₂ with an oxide layer of 50% Pr and 50% W", "family": "dipole layers between amorphous silica and largely crystalline hafnia", "design": {"dopant": "Pr", "codopant": "W", "share": 50}, "added_cations_1e14_per_cm2": {"Pr": 3.63, "W": 3.63}, "method": "Learned potentials made this structure. NEP89 quenched the two films, and PET-MAD relaxed them, and then, with every mass set to 25 u, melted the middle of the stack at 5000 K, held it at 3200 K for 4.5 ps, cooled it to 1400 K in 9 ps and then to 100 K, and relaxed it. r²SCAN in our DFT code at 500 eV (PAW, Γ point, dipole correction) then relaxed it for up to 12 steps, towards 0.12 eV/Å. Atoms tagged 0 stayed where the potentials put them, and those tagged 2 moved as one body. The undoped stacks' and crystalline oxides' values were calculated beforehand in our DFT code, with the same PAW files. A threshold shift is the vacuum step of a blank, which is the same stack with a layer of HfO₂, less this stack's. The learned potential is poor for open 4f shells, so it melted La in place of Pr, and only the DFT relaxation tells the two apart. There Pr is trivalent, with its 4f electrons held in the core, so their levels are left out of the gap.", "check_against_measurements": "This method missed its check: for six elements, differences between mean shifts were 0.32 V off, where 0.25 was allowed and predicting no change gives 0.44. That supports a large change's direction, and not its size. The other quantities are unchecked. No measured shift was compared for Pr. No measured shift was compared for W.", "limits": "There is no silicon channel, gate metal or fixed charge, and the layer was put at the interface by hand. The potentials have no explicit long-range electrostatics. PET-MAD's energies favour large dipoles more than r²SCAN's do, so it probably exaggerates differences between layers. The slab's free faces can set its gap. The melt's height is fixed by an assumed volume for each oxide, which the added thickness mostly repeats.", "note": "This is one small glass. Its step scatters from glass to glass by 0.6 to 1.2 V, depending on the layer, so only the mean of many is a prediction. A state's shares are as our DFT code divides it among the atoms, and another division would give other shares.", "caution": "Some of these results are doubtful; see the notes after them.", "zero_of_the_shifts": "The blank only adds HfO₂ to HfO₂, which should shift nothing, yet its vacuum step lies 0.26 ± 0.05 V from that of the stack with no layer, for an unknown cause. So the zero of these shifts is unsure by about that much, and those from the blank were mostly more negative than the measured ones.", "threshold_shift_of_all_cells_V": {"mean": -0.408, "standard_error": 0.081, "cells": 127, "mean_from_the_stack_with_no_layer": -0.145}, "left_out_of_the_mean_because": "the gap was under 0.2 eV", "r2SCAN": {"vacuum_step_hafnia_less_silica_eV": -3.606, "slab_gap_eV": 0.028, "highest_filled_state_shares": {"O": 0.96, "Si": 0.04, "Hf": 0.0, "W": 0.0, "Pr": 0.0}, "lowest_empty_state_shares": {"O": 0.39, "Si": 0.0, "Hf": 0.07, "W": 0.51, "Pr": 0.03}, "threshold_shift_V": 1.911, "largest_force_left_eV_per_angstrom": 0.092, "dopants": {"Pr": {"effective_coordination_number": 6.54, "oxygen_bond_angstrom": 2.455, "share_of_its_oxygens_on_Si": 0.14, "share_of_its_oxygens_on_Hf": 0.55}, "W": {"effective_coordination_number": 4.16, "oxygen_bond_angstrom": 1.805, "share_of_its_oxygens_on_Si": 0.06, "share_of_its_oxygens_on_Hf": 0.35}}, "Si_O_Si_bridges": 45, "oxygens_on_one_Si": 6, "O_O_bonds": 0}, "structure_from_the_learned_potentials": {"cell_angstrom": [10.5, 10.5, 30.0], "elements": "O O O O O Si Si O O O O O O O Si O O Si O O O Si Si Si Si O O Si O O O Si O Si O O O O O O O Si O O O Si O Si O O Si Si O O Si O Si O O Si Si O O O Si O Si O O Si O Si O O O O Hf Hf O Hf Hf O O O O O O O O Hf O O Hf Hf O Hf O Hf Hf O O O Hf O Hf Hf O Hf O Hf O O O O Hf O Hf Hf O Hf O Hf O Hf O O O O O O O O O O O O O O O Hf Hf Hf O O O W O O W O O Pr O O Pr Pr O W Pr O W O O O O O O O O O", "tags": "00010000110000011110000101110100111110010010011010111110110100111001111021121221221111122221212221111121122211212212122211121112221211222121211211111111111111111111111111", "positions_angstrom": [[8.595, 2.858, 5.112], [7.49, 2.323, 7.422], [4.572, 2.184, 7.706], [3.627, 8.503, 13.316], [8.938, 7.068, 8.363], [7.246, 3.088, 6.013], [4.482, 1.883, 6.117], [7.182, 4.684, 6.296], [7.382, 2.936, 11.447], [3.806, 2.174, 10.089], [0.291, 10.341, 7.776], [3.583, 8.041, 5.66], [9.866, 8.601, 6.07], [5.073, 6.066, 6.224], [10.054, 2.414, 5.714], [7.572, 6.334, 14.396], [2.127, 6.349, 11.777], [5.127, 2.383, 9.166], [5.914, 3.792, 9.466], [5.875, 2.416, 5.433], [7.478, 7.368, 6.262], [3.532, 6.531, 6.264], [8.811, 2.454, 8.344], [3.813, 1.287, 11.437], [6.568, 6.095, 6.799], [8.636, 3.73, 9.295], [0.449, 2.434, 13.556], [3.855, 4.903, 13.895], [2.935, 6.519, 7.785], [3.442, 5.131, 9.904], [10.207, 0.818, 5.376], [3.209, 9.513, 6.248], [4.459, 5.34, 12.399], [7.353, 9.045, 11.614], [8.705, 8.55, 12.353], [9.865, 0.683, 19.035], [9.047, 1.155, 9.288], [2.65, 5.409, 5.45], [6.499, 6.269, 8.42], [6.176, 1.274, 9.747], [4.184, 0.282, 5.872], [2.167, 3.931, 5.991], [0.951, 5.564, 9.464], [8.343, 9.506, 7.889], [10.048, 2.59, 7.324], [7.654, 6.807, 9.423], [5.244, 1.594, 12.203], [9.527, 10.202, 8.786], [7.612, 5.615, 10.568], [0.786, 3.398, 5.288], [3.69, 6.07, 11.183], [10.064, 8.379, 11.444], [7.28, 8.193, 10.221], [9.921, 9.274, 10.093], [0.782, 5.618, 11.056], [2.064, 4.099, 7.626], [1.637, 3.05, 12.706], [10.127, 6.725, 11.261], [1.741, 9.798, 5.652], [7.345, 4.042, 10.228], [8.673, 8.107, 7.094], [3.147, 9.31, 7.85], [1.728, 6.868, 17.667], [3.869, 10.165, 11.258], [4.405, 8.809, 11.939], [3.262, 2.797, 5.587], [2.335, 5.307, 8.696], [4.257, 7.548, 10.902], [7.485, 0.164, 11.609], [6.623, 1.492, 11.305], [5.977, 8.759, 12.446], [0.245, 10.005, 6.186], [3.855, 2.757, 24.821], [7.424, 4.338, 18.954], [4.989, 6.264, 21.28], [1.413, 2.757, 24.882], [8.711, 1.109, 20.76], [2.563, 4.506, 24.456], [9.063, 8.006, 22.867], [1.82, 7.615, 13.552], [10.474, 6.255, 23.357], [9.104, 9.761, 24.818], [5.044, 9.78, 21.195], [2.564, 9.498, 20.68], [3.958, 8.313, 16.619], [2.499, 6.55, 20.663], [5.467, 2.731, 17.543], [9.103, 2.76, 24.82], [6.662, 2.758, 24.875], [2.562, 1.006, 24.455], [6.343, 1.008, 23.057], [7.73, 6.265, 20.695], [7.809, 4.508, 24.449], [3.636, 4.726, 20.719], [1.413, 9.754, 24.88], [10.476, 2.758, 23.352], [9.065, 1.014, 22.864], [0.872, 9.978, 19.695], [3.624, 0.843, 20.692], [7.491, 2.815, 21.034], [2.074, 4.371, 19.536], [1.738, 9.791, 17.794], [2.562, 8.005, 24.458], [4.581, 2.742, 21.002], [0.878, 6.131, 19.508], [5.224, 6.258, 23.347], [6.338, 4.508, 23.058], [7.809, 8.007, 24.45], [9.063, 2.398, 16.926], [6.109, 2.896, 19.503], [3.815, 1.008, 22.87], [5.136, 4.707, 14.841], [6.662, 6.259, 24.873], [3.856, 9.76, 24.827], [8.874, 8.0, 20.702], [3.814, 8.012, 22.87], [3.884, 7.964, 20.839], [7.812, 1.008, 24.447], [1.091, 1.007, 23.066], [10.478, 9.756, 23.351], [0.11, 6.555, 14.124], [8.784, 4.47, 20.705], [8.746, 3.531, 14.588], [5.225, 2.758, 23.349], [10.0, 4.762, 19.102], [10.234, 6.216, 21.224], [10.05, 2.737, 21.078], [1.089, 4.509, 23.07], [1.415, 6.256, 24.888], [3.858, 6.258, 24.824], [10.202, 9.851, 21.29], [6.663, 9.759, 24.875], [5.056, 7.948, 19.227], [1.934, 1.309, 19.825], [9.06, 4.514, 22.865], [3.811, 4.512, 22.868], [9.104, 6.257, 24.829], [9.236, 5.57, 16.481], [1.091, 8.002, 23.069], [6.302, 9.663, 19.475], [5.224, 9.759, 23.352], [6.404, 6.302, 19.036], [7.25, 1.085, 19.17], [6.34, 8.009, 23.059], [6.669, 1.305, 15.783], [10.03, 2.43, 15.208], [2.726, 3.796, 13.646], [6.351, 6.222, 17.06], [9.133, 6.72, 15.173], [6.187, 9.822, 17.359], [10.497, 8.078, 19.388], [0.597, 2.806, 18.45], [8.965, 8.327, 15.897], [0.851, 8.787, 12.299], [7.145, 4.014, 16.201], [8.558, 0.032, 16.959], [2.436, 1.767, 12.123], [5.332, 0.955, 16.934], [5.449, 7.154, 15.141], [9.766, 0.647, 15.15], [2.233, 8.372, 16.85], [3.131, 6.245, 14.51], [0.893, 4.124, 11.684], [0.963, 2.995, 16.152], [4.716, 0.708, 18.999], [7.733, 9.746, 20.944], [7.632, 8.138, 19.009], [1.439, 8.617, 15.286], [3.9, 0.705, 16.034], [4.976, 4.725, 19.287]]}, "structure_after_r2SCAN": {"cell_angstrom": [10.5, 10.5, 30.0], "elements": "O O O O O Si Si O O O O O O O Si O O Si O O O Si Si Si Si O O Si O O O Si O Si O O O O O O O Si O O O Si O Si O O Si Si O O Si O Si O O Si Si O O O Si O Si O O Si O Si O O O O Hf Hf O Hf Hf O O O O O O O O Hf O O Hf Hf O Hf O Hf Hf O O O Hf O Hf Hf O Hf O Hf O O O O Hf O Hf Hf O Hf O Hf O Hf O O O O O O O O O O O O O O O Hf Hf Hf O O O W O O W O O Pr O O Pr Pr O W Pr O W O O O O O O O O O", "tags": "00010000110000011110000101110100111110010010011010111110110100111001111021121221221111122221212221111121122211212212122211121112221211222121211211111111111111111111111111", "positions_angstrom": [[8.595, 2.858, 5.112], [7.49, 2.323, 7.422], [4.572, 2.184, 7.706], [3.565, 8.584, 13.364], [8.938, 7.068, 8.363], [7.246, 3.088, 6.013], [4.482, 1.883, 6.117], [7.182, 4.684, 6.296], [7.345, 2.955, 11.454], [3.757, 2.246, 10.112], [0.291, 10.341, 7.776], [3.583, 8.041, 5.66], [9.866, 8.601, 6.07], [5.073, 6.066, 6.224], [10.054, 2.414, 5.714], [7.4, 6.84, 14.55], [2.068, 6.442, 11.818], [5.084, 2.401, 9.173], [5.895, 3.802, 9.466], [5.875, 2.416, 5.433], [7.478, 7.368, 6.262], [3.532, 6.531, 6.264], [8.811, 2.454, 8.344], [3.739, 1.372, 11.466], [6.568, 6.095, 6.799], [8.624, 3.727, 9.302], [0.406, 2.656, 13.733], [3.792, 5.03, 13.92], [2.935, 6.519, 7.785], [3.412, 5.184, 9.95], [10.207, 0.818, 5.376], [3.209, 9.513, 6.248], [4.396, 5.474, 12.44], [7.293, 9.07, 11.611], [8.646, 8.593, 12.368], [9.452, 1.091, 19.114], [9.036, 1.154, 9.288], [2.65, 5.409, 5.45], [6.499, 6.269, 8.42], [6.103, 1.283, 9.781], [4.184, 0.282, 5.872], [2.167, 3.931, 5.991], [0.952, 5.571, 9.488], [8.343, 9.506, 7.889], [10.048, 2.59, 7.324], [7.646, 6.815, 9.417], [5.181, 1.655, 12.228], [9.527, 10.202, 8.786], [7.609, 5.623, 10.565], [0.786, 3.398, 5.288], [3.62, 6.164, 11.201], [10.004, 8.419, 11.456], [7.249, 8.191, 10.236], [9.881, 9.286, 10.103], [0.762, 5.677, 11.073], [2.064, 4.099, 7.626], [1.603, 3.145, 12.792], [10.095, 6.768, 11.291], [1.741, 9.798, 5.652], [7.329, 4.052, 10.222], [8.673, 8.107, 7.094], [3.147, 9.31, 7.85], [1.337, 7.227, 17.755], [3.77, 10.248, 11.311], [4.323, 8.89, 11.955], [3.262, 2.797, 5.587], [2.335, 5.307, 8.696], [4.164, 7.646, 10.915], [7.415, 0.191, 11.636], [6.56, 1.525, 11.325], [5.9, 8.81, 12.448], [0.245, 10.005, 6.186], [3.334, 3.207, 24.926], [7.008, 4.764, 19.051], [4.488, 6.72, 21.421], [0.892, 3.206, 24.987], [8.275, 1.534, 20.84], [2.042, 4.956, 24.561], [8.542, 8.455, 22.972], [1.7, 7.751, 13.624], [9.953, 6.705, 23.462], [8.583, 10.21, 24.922], [4.58, 10.229, 21.292], [2.103, 9.952, 20.824], [3.727, 8.481, 16.712], [2.043, 7.009, 20.712], [5.135, 3.207, 17.629], [8.582, 3.21, 24.925], [6.141, 3.208, 24.98], [2.041, 1.455, 24.56], [5.822, 1.458, 23.161], [7.275, 6.705, 20.776], [7.288, 4.957, 24.554], [3.183, 5.179, 20.811], [0.892, 10.204, 24.985], [9.955, 3.207, 23.456], [8.544, 1.464, 22.969], [0.456, 10.37, 19.751], [3.176, 1.29, 20.772], [7.036, 3.252, 21.139], [1.635, 4.801, 19.642], [1.463, 10.084, 17.932], [2.041, 8.454, 24.562], [4.117, 3.191, 21.116], [0.435, 6.555, 19.564], [4.703, 6.708, 23.452], [5.817, 4.958, 23.163], [7.288, 8.456, 24.554], [8.791, 2.819, 17.029], [5.666, 3.351, 19.602], [3.294, 1.458, 22.975], [5.073, 4.957, 14.893], [6.141, 6.708, 24.978], [3.334, 10.21, 24.932], [8.431, 8.436, 20.783], [3.293, 8.462, 22.975], [3.428, 8.412, 20.934], [7.291, 1.458, 24.552], [0.57, 1.456, 23.171], [9.957, 10.205, 23.456], [-0.065, 6.888, 14.331], [8.326, 4.912, 20.793], [8.64, 3.953, 14.678], [4.704, 3.207, 23.453], [9.567, 5.163, 19.223], [9.771, 6.663, 21.32], [9.596, 3.166, 21.196], [0.568, 4.958, 23.175], [0.894, 6.705, 24.993], [3.337, 6.708, 24.929], [9.755, 10.288, 21.372], [6.142, 10.208, 24.98], [4.636, 8.377, 19.345], [1.498, 1.721, 19.891], [8.539, 4.963, 22.97], [3.29, 4.961, 22.972], [8.583, 6.707, 24.934], [8.964, 6.006, 16.665], [0.57, 8.452, 23.173], [5.868, 10.106, 19.567], [4.703, 10.208, 23.457], [5.997, 6.743, 19.063], [6.845, 1.531, 19.267], [5.819, 8.458, 23.163], [6.38, 1.768, 15.911], [9.858, 2.796, 15.29], [2.746, 3.845, 13.71], [6.046, 6.578, 17.135], [8.954, 7.17, 15.357], [5.831, 10.288, 17.473], [10.051, 8.498, 19.475], [0.176, 3.215, 18.574], [8.866, 8.783, 16.101], [0.784, 8.857, 12.313], [6.978, 4.396, 16.334], [8.179, 0.486, 17.049], [2.363, 1.857, 12.177], [4.986, 1.423, 17.021], [5.15, 7.393, 15.104], [9.459, 1.04, 15.256], [2.0, 8.688, 16.935], [2.979, 6.332, 14.516], [0.867, 4.209, 11.766], [0.73, 3.355, 16.33], [4.313, 1.201, 19.1], [7.273, 10.186, 21.05], [7.214, 8.59, 19.101], [1.374, 8.918, 15.288], [3.589, 1.136, 16.082], [4.556, 5.19, 19.415]]}, "notes_on_the_results": {"known_limit": "Where our DFT code holds a lanthanide's 4f shell in the core, it uses pslibrary's PAW files with an added f projector. That projector was set by agreement with VASP, so a repeat in VASP isn't wholly independent. "}, "run_times": ["melt and quench of 2 cells with the learned potential PET-MAD, 64 runs (170 atoms): 2,576 to 5,684 s each on 4 vCPUs (AMD EPYC, Intel Xeon).", "r²SCAN relaxation in our DFT code, 128 runs (170 atoms): 158 to 1,750 s each on 16 vCPUs (AMD EPYC, Intel Xeon).", "HSE06 single point in our DFT code, 4 runs (170 atoms): 580 to 999 s each on 16 vCPUs (AMD EPYC, Intel Xeon)."]}